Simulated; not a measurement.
{"material": "amorphous As₃₈Ge₂₂Te₄₀", "family": "selector and phase-change alloys", "design": {"base": "As", "second": "Ge", "second_percent": 22, "third": "Te", "third_percent": 40, "fourth": null, "fourth_percent": 0}, "nominal_atomic_percent": {"As": 38.0, "Ge": 22.0, "Te": 40.0}, "method": "One cell of this glass, which learned potentials quenched from the melt and DFT then relaxed. One cell's values scatter about the glass's. The melts were cooled under a load, which was chosen to bring six trial glasses near their measured densities. So fast a quench leaves more disorder than a real glass has, and the composition may really crystallise or unmix. VASP then calculated the cells in r²SCAN+rVV10 at one k-point, without spin. A cell counts as relaxed if no force is over 0.15 eV/Å. A learned potential proposes how the ions follow a strain or a field, and directions in which it slides are pinned. That can leave one cell's modulus a fifth too high. The moduli are Voigt's averages, an upper bound. Neighbours are counted within 0.4 Å of the sum of their covalent radii but not across four-membered rings, and their means are over the atoms. The mean bond length averages each kind of bond's median. The formation energy is from the elements' crystals and molecules, whose runs had their own cutoff and k-meshes, with no correction. The electrons' responses are plain r²SCAN's. The spectrum is of independent electrons on a finer mesh, with the empty bands raised by HSE06's shift. Tauc's line is fitted where α is 100,000 to 400,000 per cm. The index is at 1550 nm, from that spectrum alone. The index leaves out the defects' absorption, below the Tauc gap or under 0.25 eV in r²SCAN. A nearly gapless cell's index can be a fifth from the others'.", "check_against_measurements": {"summary": "Against measurements on chalcogenide films and glasses, this method's mean error, and its root-mean-square error in a change, were: density 3% low and 4% (32 cases, and 1 with no value); Young's modulus 14% low and 20% (32 cases); index 7% high and 11% (18 cases); dielectric constant κ 4% high and 24% (8 cases, and 2 with no value); Tauc gap 22% low and 29% (27 cases). Over amorphous materials of all sorts, they were 1% high and 2% for 50 bond lengths, and 1% high and 13% for 53 coordination numbers. Between like materials the Tauc gap did no better than predicting no change. There were too few cases to judge dielectric constant κ. No formation energy or thermal conductivity was compared.", "properties": {"density": {"bar": "met", "least_change_taken_as_resolved": "10%"}, "Young's modulus": {"bar": "missed, with an error in a change of 20%, against a bar of 13% and 44% for predicting no change", "least_change_taken_as_resolved": "22%"}, "refractive index": {"bar": "missed, with an error in a change of 11%, against a bar of 3.5% and 22% for predicting no change", "least_change_taken_as_resolved": "13%"}, "mean bond length": {"bar": "missed, with an error in a change of 2.7% among films, against a bar of 2% and 22% for predicting no change", "least_change_taken_as_resolved": "4%"}, "mean coordination number": {"bar": "missed, with an error in a change of 13% (15% among films), against a bar of 10% and 69% for predicting no change", "least_change_taken_as_resolved": "17%"}}, "failed": {"Tauc gap, between like materials": "an error in a change of 29%, against a bar of 9% and 24% for predicting no change"}}, "atoms_in_the_cell": {"As": 38, "Ge": 22, "Te": 40}, "density_g_per_cm3": 5.207, "youngs_modulus_gpa": 26.245, "mean_coordination": 2.86, "mean_bond_length_angstrom": 2.585, "formation_energy_ev_per_atom": 0.082, "static_dielectric_constant": 20.068, "refractive_index": 4.133, "tauc_gap_ev": 0.728, "bulk_modulus_gpa": 19.159, "shear_modulus_gpa": 10.319, "electronic_dielectric_constant": 13.9, "hse06_gap_between_levels_at_gamma_ev": 0.928, "failures": [], "structure_from_the_learned_potential": {"cubic_cell_side_angstrom": 14.451, "positions_angstrom": {"As": [[11.485, 14.263, 14.205], [4.191, 1.854, 1.492], [1.606, 6.339, 7.225], [3.936, 14.352, 9.394], [0.078, 3.482, 0.249], [8.143, 12.979, 5.145], [11.503, 0.047, 6.695], [13.23, 11.424, 6.103], [2.592, 8.002, 5.638], [7.21, 1.186, 7.512], [6.319, 5.885, 13.364], [7.285, 4.063, 2.092], [3.202, 1.861, 7.993], [0.432, 0.274, 11.753], [3.819, 5.989, 8.269], [5.687, 7.07, 2.527], [13.335, 2.22, 11.438], [0.959, 1.288, 8.776], [12.244, 3.137, 1.098], [7.822, 6.166, 3.301], [0.04, 5.964, 0.33], [3.395, 7.394, 10.318], [10.251, 7.644, 5.381], [0.461, 11.748, 9.538], [4.81, 4.138, 2.308], [10.383, 13.848, 4.553], [8.737, 2.844, 8.477], [9.228, 11.436, 13.125], [0.341, 13.544, 7.716], [12.466, 8.548, 13.902], [8.647, 10.18, 2.432], [12.469, 7.262, 6.438], [1.733, 10.196, 8.033], [14.441, 5.925, 2.858], [7.713, 11.723, 0.685], [8.896, 8.151, 1.058], [12.303, 0.791, 1.937], [12.079, 6.154, 14.192]], "Ge": [[9.522, 9.251, 9.294], [6.842, 5.978, 5.562], [12.856, 8.662, 1.965], [4.542, 14.121, 12.747], [7.606, 2.732, 4.126], [2.304, 11.256, 12.347], [6.529, 7.866, 0.369], [13.842, 13.802, 13.765], [14.31, 12.345, 3.309], [3.825, 9.632, 9.264], [6.071, 1.021, 9.688], [5.103, 7.771, 5.868], [9.525, 1.605, 10.482], [14.329, 2.628, 7.009], [2.243, 12.265, 6.755], [12.783, 10.873, 8.542], [10.574, 2.35, 6.952], [11.102, 11.526, 4.896], [3.454, 3.86, 9.471], [11.755, 2.108, 13.387], [7.162, 0.321, 3.756], [10.118, 9.187, 13.672]], "Te": [[6.019, 1.351, 14.198], [11.837, 0.371, 10.287], [12.322, 5.491, 11.637], [4.953, 9.955, 0.172], [2.813, 8.76, 13.343], [4.612, 0.217, 3.532], [13.458, 1.054, 5.131], [13.875, 9.078, 5.192], [9.597, 3.262, 12.495], [0.287, 6.68, 10.933], [1.747, 4.289, 11.469], [8.372, 13.302, 7.789], [4.009, 5.059, 14.389], [2.544, 1.541, 12.642], [3.119, 12.72, 0.065], [13.899, 11.256, 13.421], [12.256, 8.301, 8.851], [1.691, 4.113, 5.823], [1.154, 3.522, 2.638], [5.913, 9.38, 7.74], [5.923, 7.056, 10.961], [2.3, 11.757, 4.204], [4.627, 13.18, 7.145], [8.871, 6.353, 7.195], [4.783, 11.416, 10.881], [2.213, 7.361, 3.066], [5.741, 3.406, 10.652], [11.255, 10.906, 2.302], [7.798, 14.222, 11.194], [10.823, 11.49, 10.137], [0.515, 10.377, 1.452], [5.823, 3.64, 5.865], [9.403, 10.007, 6.177], [9.408, 7.658, 11.666], [12.347, 3.988, 7.961], [0.475, 0.049, 1.596], [8.646, 14.038, 1.654], [10.097, 3.318, 4.545], [7.443, 9.892, 11.685], [5.687, 9.324, 3.833]]}}, "structure_relaxed_by_dft": {"cubic_cell_side_angstrom": 14.494, "positions_angstrom": {"As": [[11.551, 14.35, 14.258], [4.2, 1.886, 1.44], [1.572, 6.376, 7.318], [3.924, 14.392, 9.361], [0.114, 3.521, 0.261], [8.173, 13.045, 5.146], [11.512, 0.052, 6.733], [13.256, 11.468, 6.02], [2.644, 8.021, 5.733], [7.248, 1.169, 7.507], [6.303, 5.849, 13.466], [7.3, 4.067, 2.071], [3.206, 1.891, 7.976], [0.447, 0.24, 11.73], [3.792, 6.019, 8.375], [5.65, 7.069, 2.586], [13.389, 2.192, 11.429], [0.982, 1.291, 8.775], [12.3, 3.19, 1.112], [7.84, 6.171, 3.294], [0.107, 6.014, 0.384], [3.371, 7.444, 10.453], [10.232, 7.699, 5.366], [0.492, 11.77, 9.537], [4.805, 4.136, 2.342], [10.41, 13.936, 4.566], [8.767, 2.841, 8.496], [9.139, 11.462, 13.112], [0.4, 13.553, 7.723], [12.43, 8.615, 13.952], [8.597, 10.272, 2.345], [12.479, 7.255, 6.339], [1.824, 10.197, 8.088], [0.07, 5.857, 2.95], [7.618, 11.802, 0.638], [8.873, 8.21, 1.057], [12.414, 0.845, 1.925], [12.155, 6.186, 14.294]], "Ge": [[9.603, 9.194, 9.294], [6.88, 5.96, 5.574], [12.683, 8.721, 2.003], [4.587, 14.117, 12.854], [7.589, 2.742, 4.115], [2.313, 11.344, 12.36], [6.488, 7.896, 0.402], [13.892, 13.844, 13.781], [14.361, 12.508, 3.388], [3.904, 9.691, 9.387], [6.082, 1.005, 9.686], [5.148, 7.754, 5.948], [9.576, 1.585, 10.506], [14.368, 2.635, 7.014], [2.307, 12.265, 6.774], [12.843, 10.888, 8.503], [10.572, 2.338, 6.923], [11.12, 11.585, 4.855], [3.449, 3.857, 9.533], [11.838, 2.145, 13.426], [7.173, 0.331, 3.741], [10.068, 9.183, 13.652]], "Te": [[6.065, 1.376, 14.231], [11.851, 0.285, 10.445], [12.469, 5.562, 11.739], [4.999, 10.055, 0.208], [2.837, 8.851, 13.417], [4.62, 0.223, 3.47], [13.428, 1.15, 5.1], [13.935, 9.115, 5.185], [9.666, 3.283, 12.48], [0.419, 6.772, 11.104], [1.757, 4.265, 11.549], [8.479, 13.362, 7.799], [3.976, 5.111, 14.471], [2.566, 1.494, 12.626], [3.11, 12.731, 0.117], [13.94, 11.241, 13.553], [12.352, 8.286, 8.746], [1.675, 4.198, 5.847], [1.225, 3.509, 2.652], [5.976, 9.359, 7.835], [5.875, 6.904, 11.062], [2.3, 11.761, 4.221], [4.702, 13.171, 7.169], [8.923, 6.365, 7.224], [4.841, 11.595, 10.992], [2.25, 7.361, 3.164], [5.829, 3.437, 10.565], [11.222, 11.031, 2.236], [7.827, 14.233, 11.175], [10.888, 11.431, 10.161], [0.399, 10.409, 1.554], [5.771, 3.648, 5.828], [9.409, 10.067, 6.163], [9.391, 7.621, 11.65], [12.339, 3.932, 8.014], [0.541, 0.079, 1.507], [8.735, 13.98, 1.714], [10.092, 3.313, 4.529], [7.437, 9.941, 11.606], [5.631, 9.335, 3.871]]}}, "run_times": ["melt and quench on a learned NEP in LAMMPS, and an anneal on PET-MAD-S 1.6, 6 runs (100 atoms): 769 to 1,547 s each on 4 vCPUs (AMD EPYC, Intel Xeon).", "r²SCAN+rVV10 relaxation in VASP, 6 runs (100 atoms): 357 to 1,371 s each on 16 vCPUs (AMD EPYC, Intel Xeon).", "r²SCAN response to a field in VASP, 4 runs (100 atoms): 1,432 to 3,310 s each on 16 vCPUs (AMD EPYC, Intel Xeon).", "r²SCAN+rVV10 force constants in VASP, 4 runs (100 atoms): 631 to 1,689 s each on 16 vCPUs (AMD EPYC).", "r²SCAN+rVV10 elastic constants in VASP, 6 runs (100 atoms): 750 to 1,294 s each on 16 vCPUs (AMD EPYC, Intel Xeon).", "HSE06 levels in VASP, 4 runs (100 atoms): 209 to 345 s each on 16 vCPUs (AMD EPYC, Intel Xeon).", "r²SCAN optical spectrum in VASP, 4 runs (100 atoms): 377 to 693 s each on 16 vCPUs (AMD EPYC, Intel Xeon)."]}